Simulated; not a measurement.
{"formula": "Eu2PdH4", "space_group": "Pnma", "property": "electric field gradients and quadrupole couplings", "method": {"name": "r²SCAN", "program": "dft", "known_error": "In our tests on 74 crystals, none a known magnet or with a U, 83 quadrupole couplings lay typically 10% from the measured ones, but small ones can be far off, and in four salts with nearly degenerate d orbitals Fe's Mössbauer splittings were mostly 1.6 to 3 times too large."}, "notes": ["The gradients are for atoms at rest. Vzz is the tensor's principal value of largest size. A coupling is the size of eQVzz/h, for the isotope's tabulated quadrupole moment Q (Stone, IAEA, INDC(NDS)-0833, 2021). A site's number counts its element's sites in the structure's order.", "Spin–orbit coupling is left out, which can move the gradients at and beside Eu. In our tests it moved some heavy elements' by next to nothing, and Bi's in Bi₂Se₃ by over half.", "We haven't compared a gradient at Eu with measurement, so the known error doesn't cover it.", "The gradients are those of the magnetic state, whose order, uneven filling of the orbitals or slight distortion can give a site a gradient or an asymmetry that the structure's symmetry forbids. Where it makes a site's atoms differ, the largest is given. An NQR line leaves out the hyperfine field of that order, which would split it.", "Our tests had no ²H.", "The remaining notes are on the crystal's structure and ground state.", "r²SCAN can make the volume of a compound of divalent Eu 5% too small.", "r²SCAN puts europium's filled 4f states too high, so the real gap may be much wider than r²SCAN's.", "r²SCAN can choose the wrong magnetic order, or give one to a crystal that really has none."], "values": {"sites": {"Eu1": {"Vzz_1e21_V_per_m2": -3.62, "asymmetry": 0.04, "Vzz_axis": "towards a neighbouring H", "isotope": "151Eu", "quadrupole_coupling_size_MHz": 79.0, "highest_NQR_line_MHz": 23.7}, "Eu2": {"Vzz_1e21_V_per_m2": 2.4, "asymmetry": 0.64, "Vzz_axis": "at 33° to the line to its nearest atom, an H", "isotope": "151Eu", "quadrupole_coupling_size_MHz": 52.5, "highest_NQR_line_MHz": 14.7}, "Pd": {"Vzz_1e21_V_per_m2": null}, "H1": {"Vzz_1e21_V_per_m2": 0.47, "asymmetry": 0.1, "isotope": "2H", "quadrupole_coupling_size_MHz": 0.032, "highest_NQR_line_MHz": 0.025}, "H2": {"Vzz_1e21_V_per_m2": 0.57, "asymmetry": 0.04, "isotope": "2H", "quadrupole_coupling_size_MHz": 0.04, "highest_NQR_line_MHz": 0.03}, "H3": {"Vzz_1e21_V_per_m2": 0.65, "asymmetry": 0.08, "isotope": "2H", "quadrupole_coupling_size_MHz": 0.045, "highest_NQR_line_MHz": 0.035}}}, "structure": {"cell": {"a": 7.444, "b": 5.382, "c": 9.489}, "sites": [["Eu", "4c", 0.0093, 0.25, 0.1692], ["Eu", "4c", 0.3505, 0.25, 0.9092], ["Pd", "4c", 0.2612, 0.25, 0.5853], ["H", "4c", 0.173, 0.25, 0.4071], ["H", "4c", 0.4989, 0.25, 0.6024], ["H", "8d", 0.1758, 0.5257, 0.6571]], "relaxed_in": "r²SCAN", "starting_structure": "a measured one, of the deuterated compound, from the Crystallography Open Database"}, "ground_state": {"method": "r²SCAN", "program": "dft", "energy_above_hull_meV_per_atom": 26, "magnetic_order": "ferromagnetic"}, "notes_on_the_results": {"notes": ["In 10²¹ V/m², Vzz comes out as +4.28 (asymmetry 0.51) at Pd. That isn't given as a value, since it's what is left of large parts that cancel, on which our codes have disagreed."]}, "run_times": {"this_property": ["r²SCAN single point with electric field gradients (28 atoms, 108 k-points, spin-polarised): 51 s on 16 vCPUs (AMD EPYC)."]}}